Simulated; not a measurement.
{"formula": "CuAl2O4", "space_group": "Fd-3m", "property": "relaxed structure and ground state", "method": {"name": "BLYP", "program": "dft", "in_general": "The crystal is relaxed with density functional theory in a plane-wave PAW code, using BLYP, a GGA functional, with spin. DFT starts from a learned potential's guess (PET-MAD or PET-OMat) where that lies near the starting structure, and from the starting structure too where the guess goes far. A few collinear magnetic orders are tried wherever a moment survives, and the relaxation keeps the starting symmetry unless such an order lowers it. All this is at 0 K, for perfectly ordered crystals, without zero-point energy, spin–orbit coupling, a Hubbard U or long-range dispersion forces.", "caveats": ["The ground state's runs didn't search the filling of the open d or f shell, so a state of lower energy, perhaps with a gap, may have been missed.", "It is calculated as a normal spinel, with all the Cu on the tetrahedral sites. Real samples are partly inverted."]}, "values": {"volume_Å3_per_atom": 9.94, "density_g_per_cm3": 4.33, "formation_energy_eV_per_atom": -2.406, "band_gap_eV": 0.0, "magnetic_order": "ferromagnetic", "net_spin_moment_μB_per_formula_unit": 1.0, "largest_atomic_spin_moment_μB": 0.61}, "structure": {"origin_choice": 2, "cell": {"a": 8.227}, "sites": [["Cu", "8a", 0.125, 0.125, 0.125], ["Al", "16d", 0.5, 0.5, 0.5], ["O", "32e", 0.2651, 0.2651, 0.2651]], "relaxed_in": "BLYP", "starting_structure": "a calculated one from the Materials Project", "before_relaxation": {"space_group": "Fd-3m", "origin_choice": 2, "cell": {"a": 8.062}, "sites": [["Cu", "8a", 0.125, 0.125, 0.125], ["Al", "16d", 0.5, 0.5, 0.5], ["O", "32e", 0.2645, 0.2645, 0.2645]]}}, "notes_on_the_results": {"notes": ["Relaxed CuAl₂O₄: space group Fd-3m, 14 atoms in the primitive cell, 9.94 Å³ per atom, 4.33 g/cm³", "Neighbours: Cu has 4 O at 2.00 Å [CuO₄ tetrahedron]. Al has 6 O at 1.94 Å [AlO₆ octahedron, angles 82 to 98°]. O has 3 Al at 1.94 Å and 1 Cu at 2.00 Å. The shortest Al–Al distance is 2.91 Å, Cu–Al 3.41 Å and Cu–Cu 3.56 Å.", "Formation energy: −2.406 eV per atom, from fcc Cu (space group Fm-3m), fcc Al (space group Fm-3m) and O₂ molecules.", "Magnetism: ferromagnetic, with a net moment of 1.00 μB per formula unit (μ₀M = 0.167 T). The moments within atomic spheres, whose radii are about 0.4 of each atom's shortest bond and so grow with it, are Cu 0.61, O 0.08 μB.", "This is the lowest state found from 15 collinear starts. On the structure relaxed from parallel spins, rougher runs with fewer k-points give the states these energies in meV per Cu, by the share of Cu–Cu pairs that are opposed: parallel, 0; all at 3.56 Å and all at 6.82 Å, +15.4; 1/4 at 3.56 Å and 7/12 at 6.82 Å, +29; 1/4 at 3.56 Å and 3/4 at 6.82 Å, +31. With the full k-points, and relaxed only where that promised a gain, the best other state lies 18.0 meV per Cu higher. The list leaves out further states, from +39 up.", "Band gap (BLYP): none, so it is a metal. The density of states at the Fermi level, averaged over about 0.1 eV, is 0.78 per eV per atom. Its spin polarisation is 100%, in favour of the minority spin. It is a half-metal: the majority spin has a gap of 3.56 eV, with the Fermi level 0.23 eV above the gap's lower edge."]}, "run_times": {"this_calculation": ["BLYP single point, 18 runs: from 3 s (14 atoms, 4×4×4 k-mesh, spin-polarised) to 44 s (28 atoms, 64 k-points, spin-polarised, light settings) on 4 vCPUs, summing to 3.6 min.", "BLYP single point (56 atoms, 32 k-points, spin-polarised, light settings): 52 s on 16 vCPUs (Intel Xeon).", "BLYP relaxation (14 atoms, 7×7×7 k-mesh, spin-polarised, 7 steps): 4 s on 16 vCPUs (AMD EPYC).", "BLYP single point with band energies (14 atoms, 9×9×9 k-mesh, bands at 72 k-points, spin-polarised): 6 s on 16 vCPUs (AMD EPYC).", "BLYP single point with band energies (14 atoms, 9×9×9 k-mesh, bands at 9 k-points, spin-polarised): 29 s on 4 vCPUs (Intel Xeon).", "Together these used 33 vCPU-minutes."]}}